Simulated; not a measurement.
{"formula": "CaAu4Cd2", "space_group": "I4/mmm", "property": "Mössbauer parameters", "of": {"nucleus": "197Au"}, "method": {"name": "r²SCAN", "program": "dft", "known_error": "Those of linear gold(I) were 11 to 38% too small, and those of square-planar gold(III) up to 1.9 mm/s off, most of all where the measured one is near zero."}, "notes": ["Spin–orbit coupling is left out, which can move the gradients at and beside Au. In our tests it moved some heavy elements' by next to nothing, and Bi's in Bi₂Se₃ by over half.", "The line was fitted to shifts from −1.47 to +2.45 mm/s, so one outside that range may be further off."], "structure": {"cell": {"a": 7.153, "c": 5.556}, "sites": [["Ca", "2a", 0, 0, 0], ["Au", "8h", 0.3032, 0.3032, 0], ["Cd", "4d", 0, 0.5, 0.25]], "relaxed_in": "r²SCAN", "starting_structure": "a calculated one from the Materials Project"}, "values": {"sites": {"Au": {"isomer_shift_mm_per_s": null, "quadrupole_splitting_mm_per_s": 1.26, "Vzz_1e21_V_per_m2": 11.4, "asymmetry": 0.49, "Vzz_axis": "at right angles to c (towards a neighbouring Ca)"}}}, "ground_state": {"method": "r²SCAN", "program": "dft", "energy_above_hull_meV_per_atom": 0, "magnetic_order": "none"}, "notes_on_the_results": {"notes": ["The parameters are for atoms at rest. Velocities are for the γ ray of 77.3 keV. The splitting has the sign of eQVzz, for the ground level's tabulated quadrupole moment Q of +547 mb (Stone, IAEA, INDC(NDS)-0833, 2021).", "At Au the isomer shift comes out as +3.00 mm/s.", "By Löwdin's projections in the DFT code, Au's d orbitals hold 9.79 electrons, and dxy + dx²−y² − (dxz + dyz)/2 − dz² is 0.00, with z along the axis of Vzz. These counts move charge from anions to cations, so they compare only between sites with like neighbours, and to about 0.03 electron. A positive imbalance makes Vzz more positive, but uneven p orbitals, which aren't counted, often outweigh it.", "The isomer shift is against a source in Pt, from the density at the nucleus by a straight line that is fitted to the measured shifts of 12 sites. It misses those by nearly a fifth of their range, so the shift isn't given as a value."]}, "run_times": {"this_property": ["r²SCAN single point with electric field gradients (7 atoms, 2,916 k-points): 83 s on 4 vCPUs (Intel Xeon).", "r²SCAN single point with electric field gradients on a coarser k-mesh as a check (7 atoms, 1,372 k-points): 58 s on 4 vCPUs (Intel Xeon).", "r²SCAN single point (7 atoms, 9×9×9 k-mesh): 16 s on 4 vCPUs (AMD EPYC).", "Together these used 10 vCPU-minutes."]}}